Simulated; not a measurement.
{"formula": "Y2ScVO6", "space_group": "R3", "property": "refractive index and optical absorption", "method": {"name": "r²SCAN+U by independent particles, moved to HSE06's gap, without excitons, local fields, phonons or spin–orbit coupling", "program": "dft", "known_error": "We have no test on magnets, and in our tests on 54 other crystals with direct gaps over 1.2 eV, it missed the refractive index measured below the gap by 3% on average."}, "notes": ["In a magnet one shift for all transitions is crude, and those within an ion's own shell, which colour many such crystals, are missing.", "The onsets share the error of HSE06's gap. In our tests on seven magnetic oxides of Ti or V, HSE06's gap was 0.9 to 2.2 eV wider than the measured one.", "The remaining notes are on the crystal's structure and ground state.", "In our tests on oxides, the gap in r²SCAN with a U missed measured ones by 0.5 eV on average, and was about as often too wide as too narrow.", "r²SCAN+U can choose the wrong magnetic order, or give one to a crystal that really has none."], "caution": "Some of these results are doubtful; see the notes after them.", "values": {"refractive_index_at_long_wavelengths": 2.0, "electronic_permittivity": 4.01, "refractive_index_at_589_nm": 2.04, "refractive_index_at_589_nm_by_polarisation": {"across c": 2.06, "along c": 2.01}, "birefringence_at_long_wavelengths": 0.048, "birefringence_at_589_nm": 0.049, "abbe_number": 35, "onset_of_direct_absorption_at_1_per_μm_eV": 3.18, "onset_above_band_gap_eV": 0.09, "onset_of_direct_absorption_at_10_per_μm_eV": 5.31, "direct_absorption_at_589_nm_per_μm": 0, "efficiency_of_an_ideal_solar_cell_0.5_μm_thick_by_direct_absorption_percent": 1.1}, "structure": {"cell": {"a": 5.496, "c": 14.077}, "sites": [["Y", "3a", 0, 0, 0], ["Y", "3a", 0, 0, 0.4969], ["Sc", "3a", 0, 0, 0.2209], ["V", "3a", 0, 0, 0.7179], ["O", "9b", 0.0639, 0.3464, 0.7876], ["O", "9b", 0.0702, 0.7121, 0.2898]], "relaxed_in": "r²SCAN+U (U = 1 eV on V)", "starting_structure": "a calculated one from the Alexandria database"}, "ground_state": {"method": "r²SCAN+U", "program": "dft", "energy_above_hull_meV_per_atom": 59, "magnetic_order": "antiferromagnetic", "kind_of_order_is_decided_in_this_method": false}, "notes_on_the_results": {"notes": ["Every transition is moved up by 1.53 eV, which makes the least direct gap 3.17 eV, as in HSE06. The band gap in HSE06 is 3.09 eV, and without phonons nothing is absorbed between the two.", "The transition across r²SCAN+U's least direct gap is forbidden or nearly so: its Kane energy 2|p|²/m is under 0.01 eV. No transition at that point up to 3.0 eV higher has a mean Kane energy of 1 eV.", "Some polarisation reaches 1 per μm at 3.17 eV, but from 3.37 to 4.13 eV none does, and only at 4.27 eV do they all. By axis, it is first reached at 3.19 eV across c and 3.17 eV along c. In between, the strongest absorption falls back to 0.00 per μm, at 3.52 eV.", "Up to 10 eV, the mean ε₂, smoothed, has peaks of 0.13 at 4.3 eV, 1.3 at 5.5 eV and 5.9 at 8.4 eV.", "Sunlight (AM1.5G) offers 1.4 mA/cm² above the band gap of 3.09 eV, of which a film 500 nm thick on a mirror, with no reflection at its front, absorbs 0.4 by direct transitions. With only the radiative loss of a perfect absorber with that gap, a film's efficiency would be 1.1%.", "The order of its spins splits polarisations that the given structure makes alike, so the spread of the onsets is unsure, and the birefringence may owe something to that order.", "A weaker band lies below the main absorption, and the onset at 1 per μm may be either's.", "The remaining notes are on the crystal's structure and ground state.", "The magnetic order is undecided, since the lowest states are too close to rank with confidence.", "The gap depends on the order: in r²SCAN+U and on the same k-points, another state, with a net moment of 2.0 μB per formula unit, has a gap that is 0.07 eV narrower."]}, "run_times": {"this_property": ["HSE06 single point (20 atoms, 32 k-points, spin-polarised): 1.8 min on 16 vCPUs (AMD EPYC).", "r²SCAN+U single point with independent-particle optics, 2 runs (20 atoms, 200 k-points, spin-polarised): 2.3 min (1 k-point for the optics, 68 empty bands) and 36 min (96 empty bands) on 16 vCPUs (AMD EPYC).", "Together these used 11 vCPU-hours."]}}